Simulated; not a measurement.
{"formula": "SrYNiTe3", "space_group": "C2/m", "property": "band gap", "method": {"name": "HSE06, without phonons or spin–orbit coupling", "program": "dft", "known_error": "In our tests on 44 magnetic insulators of 3d metals, HSE06 missed the measured gap, mostly an edge of absorption, by 0.7 eV on average, and was usually too wide."}, "notes": ["Whether the gap is direct is judged in the zone of the magnetic cell, which is twice as large as the crystal's primitive cell and folds its bands.", "Spin–orbit coupling, which is left out, may narrow this gap.", "In our tests on 257 tellurides, it took 0.2 eV off the gap in the median, and up to 0.6.", "HSE06 can open a false gap in a magnetic chalcogenide, pnictide or intermetallic compound of V, Cr, Fe, Co or Ni that is really a metal, or make a real gap far too wide: in one of our tests three times the measured one.", "HSE06 with spin–orbit coupling isn't set up here for magnets.", "The remaining notes are on the crystal's structure and ground state.", "r²SCAN+rVV10 can give a metal moments that are too large, or that the real one lacks, and can choose the wrong order."], "structure": {"cell": {"a": 14.426, "b": 4.3, "c": 11.237, "beta": 92.9}, "sites": [["Sr", "4i", 0.2476, 0, 0.2631], ["Y", "2a", 0, 0, 0], ["Y", "2c", 0, 0, 0.5], ["Ni", "4i", 0.4748, 0, 0.7578], ["Te", "4i", 0.0779, 0, 0.7538], ["Te", "4i", 0.3585, 0, 0.9256], ["Te", "4i", 0.3615, 0, 0.566]], "relaxed_in": "r²SCAN+rVV10", "starting_structure": "a calculated one from the Alexandria database"}, "values": {"band_gap_eV": 0.84, "gap_type": "indirect", "least_direct_gap_eV": 0.99, "band_gap_with_spin_orbit_eV": null, "sizes_of_the_largest_moments_within_atomic_spheres_μB": {"Ni": 0.94}}, "ground_state": {"method": "r²SCAN+rVV10", "program": "dft", "energy_above_hull_meV_per_atom": 92, "band_gap_eV": 0.0, "band_gap_with_spin_orbit_eV": 0.0, "magnetic_order": "antiferromagnetic"}, "notes_on_the_results": {"notes": ["The structure was relaxed as a metal's, since r²SCAN+rVV10 leaves it no gap.", "The remaining notes are on the crystal's structure and ground state.", "The crystal's relaxation began in space group Cmcm with 12 atoms in the primitive cell, and didn't keep that symmetry."]}, "run_times": {"this_property": ["HSE06 single point with band energies, 3 runs (24 atoms, 20 k-points, spin-polarised): from 3.1 min (bands at 5 k-points) to 6.3 min (bands at 4 k-points) on 32 vCPUs (Intel Xeon), summing to 14 min.", "PBEsol+U single point, 2 runs (24 atoms, 5 k-points, spin-polarised): 23 to 42 s each on 4 vCPUs (Intel Xeon).", "PBEsol+U search for the lowest filling of the orbitals (24 atoms, 5 k-points, spin-polarised, light settings): 7.8 min on 4 vCPUs (Intel Xeon).", "Together these used 7.9 vCPU-hours."]}}